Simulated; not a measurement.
{"formula": "V2O5", "space_group": "C2/m", "property": "spin–orbit splittings at the band edges", "method": {"name": "r²SCAN with spin–orbit coupling", "program": "dft", "known_error": "In our tests on 11 semiconductors with no atom heavier than tellurium, r²SCAN's split-off energies were typically 5% under the measured ones (in Carrier and Wei, arXiv:cond-mat/0403409), while its gaps are usually too narrow, and its spin splittings have had only one test against measurement (Sakano et al., arXiv:1205.3005)."}, "notes": ["The bands, and so the gap, were made self-consistent with spin–orbit coupling, with no atom moved.", "The crystal has an inversion, which with time reversal keeps every level twofold, so no band's spins are split.", "Coordinates of k are in the reciprocal axes of the conventional cell.", "The remaining notes are on the crystal's structure and ground state.", "The gap in r²SCAN+rVV10 is typically 20 to 30% too narrow, by our tests."], "caution": "The crystal's structure or ground state is in some doubt; see the notes after the results.", "structure": {"cell": {"a": 11.509, "b": 3.539, "c": 4.241, "beta": 90.38}, "sites": [["V", "4i", 0.1483, 0, 0.1091], ["O", "2a", 0, 0, 0], ["O", "4i", 0.1467, 0, 0.4811], ["O", "4i", 0.3186, 0, 0.9988]], "relaxed_in": "r²SCAN+rVV10", "starting_structure": "a calculated one from the Alexandria database"}, "values": {"r²SCAN_gap_without_the_coupling_eV": 1.91, "r²SCAN_gap_with_the_coupling_eV": 1.91, "valence_top_at": "zone-boundary point k = (1, 0, −0.5)", "conduction_bottom_at": "zone-boundary point k = (1, 0, 0)", "valence_spin_splitting_meV": 0, "valence_spin_splitting_coefficient_α_eV_Å": 0, "conduction_spin_splitting_meV": 0, "conduction_spin_splitting_coefficient_α_eV_Å": 0}, "measured": ["Measured on V2O5 (orthorhombic Pmmn): optical gap 2.11 eV (powder, 300 K, UV-vis diffuse reflectance).", "Measured on V2O5 (orthorhombic layered (Pmmn)): optical gap 2.38 eV (optical reflectance).", "Measured on V2O5 (orthorhombic layered (Pmmn)): optical gap 2.3 eV (single crystal, 300 K, transmission EELS)."], "ground_state": {"method": "r²SCAN+rVV10", "program": "dft", "energy_above_hull_meV_per_atom": 15, "magnetic_order": "none"}, "notes_on_the_results": {"notes": ["Without the coupling, neither edge is a threefold level that lies clear of the other bands, so no split-off energy is given.", "The remaining notes are on the crystal's structure and ground state.", "The crystal's relaxation moved far from the starting structure.", "The crystal's relaxation began in space group P-1 with 14 atoms in the primitive cell, and ended within 0.03 Å of the higher symmetry of space group C2/m.", "The crystal lies 15 meV per atom above another structure of this formula, one from our own calculations in space group P4/n."]}, "run_times": {"this_property": ["r²SCAN single point, 2 runs (7 atoms): 6 s (120 k-points) and 8 s (480 k-points) on 4 vCPUs (AMD EPYC).", "r²SCAN single point with band energies, 2 runs (7 atoms, 120 k-points): 7 s (bands at 18 k-points) and 8 s (bands at 165 k-points) on 4 vCPUs (AMD EPYC).", "r²SCAN+SOC single point with band energies (7 atoms, 120 k-points, with a search for the band edges over many further k-points): 10 s on 16 vCPUs (AMD EPYC).", "Together these used 4.6 vCPU-minutes."]}}